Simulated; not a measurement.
{"film": "amorphous InGaZnO₄ (cooled at 270 K/ps)", "defect": "one added H", "series": "Added H atoms in amorphous InGaZnO₄ (cooled at 270 K/ps), from site to site", "method": "Plane-wave PAW DFT in our DFT code, at the one k-point (¼, ¼, ¼) and at the film's own fixed lattice. r²SCAN found the structures, with the middle of a smooth cutoff at 330 eV in the searches and then at 540 eV. HSE06, DD-PBE0 and HISS are single points at those structures, at 510 eV. DD-PBE0 has 1/ε∞ = 0.279 of exact exchange, by the film's calculated ε∞, and HISS is a double range-separated hybrid. An even number of electrons was relaxed without spin, and then tested for a lower magnetic state in r²SCAN, but in the hybrids only at saddles with a narrow gap. \"HSE06, relaxed\" is no single point, but has each structure converged again in HSE06. At each charge DFT relaxed starting structures about the site, and for a full shell that stayed there a learned potential proposed more. The lowest form at the site was taken, which needn't be the lowest in the cell. Where hops were searched, it then settled, step by step, into any lower minimum that it reaches with its electrons kept, either over less than 0.2 eV or, if that minimum is no hop away, by a way no higher than its lowest hop. Values are for the settled form unless they say otherwise. H was searched throughout one sphere, of radius 3.5 Å about an O, so its forms lie at different places. At +1 it's a hydroxyl. At −1 it was searched as H⁻ on metal, and separately as a hydroxyl beside two electrons that metals trap within 4.2 Å of the H, and a level takes the lower of those in each method unless it says otherwise. That second search mostly began by drawing two metals together as the O between them made way. It had no learned potential, hops or settling, so how fast its form arises is unknown, and charge 0 wasn't started from it. A formation energy has the Fermi level at the conduction edge, counts O from ½O₂ and H from ½H₂ at rest, and has Kumagai and Oba's correction for a charge's images. A level (q/q′) is the Fermi level at which those charges tie. Levels are counted from the same method's conduction edge in the perfect cell, with its atoms at rest, so a negative one is in the gap and a positive one in the band. That edge is at Γ, from a 2×2×2 mesh. Electrons that spread over more than a quarter of the atoms are the band's, and give no value. Atoms' shares and charges, lengths and harmonic wavenumbers are r²SCAN's. A free energy adds the ideal gas and three modes for each atom that comes or goes, and no other change in the film's vibrations or edges. To see whether the glass itself had relaxed, each full shell's form was undone, with any missing O put back in the best of up to 25 holes. A form one hop away wasn't, and may include such a gain. It's the end of one of the lowest few hops, and others may end lower. In, Ga and Zn count as bonded to O within 2.65, 2.35 and 2.5 Å, and to H within 2.45, 2.2 and 2.25. A bond to O is broken or made if it passes that by 0.15 Å on both sides. Coordinates are in Å from the O, the vacant site, the H or the middle of two H.", "film's_making": "The film is modelled by 8 cubic, periodic and stoichiometric cells of 168 atoms, with no surface and no hydrogen of their own. A learned potential cooled each from a melt, at 270 K/ps from 1,900 to 700 K, at no pressure. r²SCAN relaxed the cells to zero pressure, though a cube keeps a shear stress of about 1 GPa, and aged them: it put a vacancy (neutral, and +2) or a proton at each O, or a hydride beside each metal atom, relaxed, undid that and relaxed again, and kept any form that was over 0.04 eV lower with no O–O or metal–metal bond. A wider search can still find lower ones. A sputtered or ALD film isn't made so, and its structure may differ.", "known_errors": "At 34 sites r²SCAN's search was repeated with twice the effort and another seed. Of their 60 forms, 49 kept their energy within 0.05 eV. Seven came out lower, by up to 0.4 eV (about 30% of r²SCAN's gap), and four higher, by up to 0.75. Forms in five compositions were relaxed again in cells eight times as large, in r²SCAN at the lower cutoff and with no new search. Some bare vacancies then gave their electrons to the band, and fell by 0.4 to 1.5 eV (30% of r²SCAN's gap or more), so the small cell can hold forms that a film wouldn't. They were all three neutral ones whose filled level lay within 0.3 eV of the conduction edge, three of 13 from there to 0.7, and seven of nine at +1 within 0.6, but none of 13 deeper forms. With electrons kept at the defect, 39 levels moved by 0.05 eV (root mean square; 4% of that gap), and 81 formation energies by 0.06, but 20 others, in which more than five atoms move over 0.5 Å, by 0.18 (15%). At the same structures, 16 r²SCAN levels differed in VASP by 0.04 eV, and 40 formation energies by 0.07 (root mean squares; 3 and 5% of the gap). From each method's conduction edge, 29 levels lay on average 0.57 eV higher in r²SCAN than in the RPA with G₀W₀'s edge, and 0.40 higher in HSE06 (19 and 14% of G₀W₀'s gap). DD-PBE0's and HISS's differed from the RPA's by 2 and 5% of it (root mean squares), though their gaps are 17% wider. Those tests were made before the hydroxyl was searched at −1. With about twice the starts its energy stayed within 0.05 eV at 17 of 24 sites, fell at six, by up to 0.3 eV (about 25% of r²SCAN's gap), and rose at one, by 0.4. A site then also starts from the whole cell's other minima, which lowered about one in eight, by a median of 0.3 eV and up to 1.2. Others may be missed by as much. In cells eight times as large, 20 forms with two electrons trapped beside one H were relaxed again too. Five of the nine whose filled level lay over r²SCAN's conduction edge or within 0.3 eV of it gave them to the band, but none of 11 deeper ones. With their electrons kept, their levels moved by 0.05 eV (root mean square; 3% of r²SCAN's gap). With the hydroxyl, 13 r²SCAN levels differed in VASP by 0.02 eV (2% of the gap), and 11 lay on average 0.57 eV over the RPA's, HSE06's 0.36 over, DD-PBE0's 0.04 under and HISS's 0.06 over (19, 12, 1 and 2% of G₀W₀'s gap). The correction for images puts its whole charge at the H, which by a model of two point charges lowers its level by about 0.02 eV.", "lab_check": "We found no measured thermodynamic level or formation energy of this defect in an amorphous film, so those and their trends with composition are unchecked. r²SCAN and HSE06 make H a shallow donor in crystalline ZnO, In₂O₃ and β-Ga₂O₃, as H or muonium is observed to be, while DD-PBE0 and HISS put its (+1/−1) level 0.3 eV under β-Ga₂O₃'s conduction edge. In dense amorphous InGaZnO₄ each method makes the lowest H⁺ stabler than the lowest H⁻ up to the conduction edge, in all eight cells, and in HSE06 no neutral atom was stable at any of 58 sites, as measured carriers and muons imply. A hydroxyl beside two trapped electrons, which was searched after that check, is stabler than the cell's lowest H⁺ at the edge in one of them in DD-PBE0 and HISS, and in none in r²SCAN or HSE06. With no bar set, H⁻'s filled level there (at the 50 or so sites where it stood out from the valence band) was on average 27% shallower in HSE06 than a measured state that grows with H but may be OH's, and 3 to 6% deeper in HISS and DD-PBE0. Five of hydrogen's harmonic wavenumbers in crystalline ZnO and In₂O₃ were 5.3% from measured ones in r²SCAN (root mean square, with the stretches' anharmonicity taken out), which just misses our bar of 5%. HSE06's gap of amorphous InGaZnO₄ is 21% under measured ones, and DD-PBE0's and HISS's are 8 to 9% over.", "cell": {"atoms": "In24 Ga24 Zn24 O96", "side_Å": 12.91, "film's_density_g/cm³": 5.75}, "site": "cell 5, site 122, an O that was chosen at random, apart from its cell's others", "cell's_gap_eV": {"r²SCAN": 0.95, "HSE06": 2.08, "DD-PBE0": 3.06, "HISS": 2.93, "HSE06, relaxed": 2.19}, "calculated_static_permittivity_in_the_correction": 12.3, "charges": [{"charge": "+1", "starting_structures": "59, of which 13 went to another place or bonding", "hydrogen_is": "a hydroxyl", "hydrogen": [{"nearest_O_Å": 0.977, "next_O_Å": 1.92, "between_those_O_Å": 2.89, "nearest_O's_metals": "Zn at 2.09 Å (4 O), In at 2.28 Å (6 O), In at 2.52 Å (6 O)", "Bader_charge_e": 0.59}], "from_the_chosen_site_Å": 2.99, "film's_change": {"furthest_move": "Zn by 1.42 Å", "move_over_0.5_Å": "3 Zn, 1 In and 1 O", "bonds_broken": "1 Ga–O and 4 Zn–O", "bonds_made": "1 In–O and 2 Zn–O"}, "atoms_within_3.5_Å_xyz": "H 0.00 0.00 0.00; O -0.88 -0.39 -0.19; O 1.57 0.88 0.68; Zn -0.30 -2.40 -0.33; Zn 0.40 2.50 0.72; In -2.13 0.20 1.61; Ga 2.80 0.73 -0.73; In -1.22 -0.65 -2.67; O 1.96 0.32 -2.29; O 0.34 -2.06 -2.27; O 0.96 -2.77 1.06; O -1.09 2.26 1.88; O -0.60 -0.03 3.21; Zn 2.60 -1.88 1.01", "H's_wavenumbers_cm⁻¹": [3516, 1038, 769], "formation_energy_eV": {"r²SCAN": -1.11, "HSE06": -0.79, "DD-PBE0": -0.38, "HISS": -0.43, "HSE06, relaxed": -0.74}, "of_which_the_images'_correction_in_r²SCAN_eV": 0.09}, {"charge": "0", "searched_without": "any start from the hydroxyl beside trapped electrons, which with one electron may be a form too, and the lowest", "starting_structures": "2, of which 1 trapped their charge elsewhere in the film and 1 gave electrons to the conduction band", "no_form": "r²SCAN found none here, and the hybrids weren't tried."}, {"charge": "−1", "searched_as": "H⁻ on metal", "starting_structures": "45, of which 4 went to another place or bonding and 11 gave electrons to the conduction band", "hydrogen_is": "H on metal", "hydrogen": [{"nearest_O_Å": 2.673, "its_metals": "Zn at 1.71 Å (3 O), In at 1.94 Å (5 O)", "Bader_charge_e": -0.46}], "from_the_chosen_site_Å": 3.22, "film's_change": {"furthest_move": "O by 1.09 Å", "move_over_0.5_Å": "1 O", "bonds_broken": "1 Zn–O", "bonds_made": "1 Zn–O"}, "atoms_within_3.5_Å_xyz": "H 0.00 0.00 0.00; Zn -1.51 -0.79 -0.12; In 0.86 0.38 1.69; O -1.11 -1.50 -1.91; O -1.12 0.44 2.47; O -1.27 2.46 -0.38; O 1.23 -1.71 1.88; Ga 0.20 -0.62 -2.85; O 2.87 0.66 0.67; In -2.26 1.64 1.27; O 1.38 2.68 -0.91; O -1.95 -2.24 1.07; O -3.15 0.24 0.05; O 1.96 -0.09 -2.55; O 0.52 2.60 1.83; O -0.46 1.08 -3.18; Ga 0.13 3.44 0.29", "H's_wavenumbers_cm⁻¹": [1374, 1000, 628], "highest_filled_Kohn–Sham_level_with_over_8%_on_H,_where_near_or_over_the_valence_edge_eV": {"r²SCAN": -1.03, "HSE06": -2.06, "DD-PBE0": -3.01, "HISS": -2.87, "HSE06, relaxed": -2.13}, "formation_energy_eV": {"r²SCAN": 0.64, "HSE06": 0.54, "DD-PBE0": 0.12, "HISS": 0.19, "HSE06, relaxed": 0.48}, "of_which_the_images'_correction_in_r²SCAN_eV": 0.11, "a_lower_form_one_hop_away": {"hop": "H moves among the metals", "barrier_in_r²SCAN_eV": 0.52, "formation_energy_eV": {"r²SCAN": 0.56, "HSE06": 0.36, "DD-PBE0": -0.08, "HISS": -0.12, "HSE06, relaxed": 0.33}}, "to_add_for_a_free_energy_eV": {"for its H, against 0.05 bar of H₂": {"100 °C": 0.3, "250 °C": 0.42}}}, {"charge": "−1", "searched_as": "a hydroxyl beside two trapped electrons", "starting_structures": "97, of which 26 went to another place or bonding, 32 gave electrons to the conduction band and 5 trapped their charge elsewhere in the film", "hydrogen_is": "a hydroxyl", "hydrogen": [{"nearest_O_Å": 0.973, "next_O_Å": 1.98, "between_those_O_Å": 2.89, "nearest_O's_metals": "Ga at 1.91 Å (4 O), In at 2.24 Å (5 O), Zn at 2.33 Å (5 O)", "Bader_charge_e": 0.6}], "trapped_electrons": {"of_the_highest_filled_level": "In with 4 O has 24% (and gains 0.81 e), Zn with 3 O has 17% (and gains 0.36 e)", "closest_of_those_metals": "In–Zn at 2.50 Å, against 3.31 in the perfect film"}, "from_the_chosen_site_Å": 3.46, "film's_change": {"furthest_move": "O by 2.07 Å", "move_over_0.5_Å": "6 O, 2 Zn and 1 In", "bonds_broken": "3 In–O, 2 Ga–O and 3 Zn–O", "bonds_made": "3 In–O and 5 Zn–O"}, "atoms_within_3.5_Å_xyz": "H 0.00 0.00 0.00; O -0.26 0.64 0.68; O 0.68 -0.53 -1.78; Ga 1.15 1.76 1.33; Zn -1.40 2.04 -0.79; O -2.00 0.42 -1.61; Ga 1.81 0.96 -1.60; O 2.43 1.07 0.15; In -1.51 -0.22 2.33; O 0.52 2.30 -1.61; O -2.53 -1.32 0.97; Ga -0.92 -0.33 -2.87; Ga 1.69 -2.09 -1.88; Zn -1.80 -2.98 0.41", "H's_wavenumbers_cm⁻¹": [3570, 973, 786], "trapped_electrons'_Kohn–Sham_level_eV": {"r²SCAN": -0.5, "HSE06": -1.13, "DD-PBE0": -2.0, "HISS": -1.65, "HSE06, relaxed": -1.22}, "formation_energy_eV": {"r²SCAN": -0.41, "HSE06": -0.66, "DD-PBE0": -1.1, "HISS": -1.14, "HSE06, relaxed": -0.69}, "of_which_the_images'_correction_in_r²SCAN_eV": 0.05, "relaxed_at_+1,_in_r²SCAN_at_the_lower_cutoff": {"over_the_form_given_at_+1_eV": 0.92, "film's_furthest_atom_from_its_first_place_Å": 1.91}}], "level_(+1/−1)_from_the_conduction_edge_eV": {"r²SCAN": 0.35, "HSE06": 0.07, "DD-PBE0": -0.36, "HISS": -0.35, "HSE06, relaxed": 0.03}, "that_level_with_each_form_at_−1_eV": {"searched as H⁻ on metal": {"r²SCAN": 0.87, "HSE06": 0.66, "DD-PBE0": 0.25, "HISS": 0.31, "HSE06, relaxed": 0.61}, "searched as a hydroxyl beside two trapped electrons": {"r²SCAN": 0.35, "HSE06": 0.07, "DD-PBE0": -0.36, "HISS": -0.35, "HSE06, relaxed": 0.03}}, "that_level_with_the_lower_forms_one_hop_away_eV": {"r²SCAN": 0.35, "HSE06": 0.07, "DD-PBE0": -0.36, "HISS": -0.35, "HSE06, relaxed": 0.03}, "stable_charge_at_the_conduction_edge,_before_any_hop": {"r²SCAN": "+1", "HSE06": "+1", "DD-PBE0": "−1", "HISS": "−1", "HSE06, relaxed": "+1"}, "those_methods_agree_on_it": false, "notes": ["At charge +1, the film doesn't go back once the defect is undone, but in r²SCAN stays 0.29 eV over where it began.", "In the first form at −1, the film doesn't go back once the defect is undone, but in r²SCAN stays 0.12 eV over where it began.", "In the second form at −1, the film doesn't go back once the defect is undone, but in r²SCAN stays 0.66 eV over where it began."], "note_on_the_runs": "A run of rough relaxations has up to four, with the time of all and the steps of the longest.", "run_times": ["rough r²SCAN relaxations of a search, in our DFT code, 33 runs (168 to 169 atoms): 64 to 750 s each on 8 vCPUs (AMD EPYC, Intel Xeon).", "relaxations with a learned potential, and not DFT, 2 runs (169 atoms): 7 to 8 s each on one shared H100.", "r²SCAN relaxation and single point, in our DFT code, 7 runs (168 to 169 atoms): 222 to 663 s each on 8 vCPUs (AMD EPYC, Intel Xeon).", "single points in HSE06, DD-PBE0, HISS, with the search for lower states, in our DFT code, 3 runs (168 to 169 atoms): 37 to 66 s each on one H200.", "HSE06 relaxation and single point, in our DFT code, 3 runs (168 to 169 atoms): 24 to 28 s each on one H200.", "r²SCAN force constants by finite differences, in our DFT code, 3 runs (169 atoms): 264 to 1,338 s each on 8 vCPUs (Intel Xeon).", "the molecule H₂ in each method, in our DFT code (2 atoms): 52 s on one H200.", "rough r²SCAN relaxations of a search, in our DFT code, 27 runs (168 to 169 atoms): 170 to 2,312 s each on 4 vCPUs (AMD EPYC, Intel Xeon).", "single points in HSE06, DD-PBE0, HISS, with the search for lower states, in our DFT code (169 atoms): 53 s on one H100.", "HSE06 relaxation and single point, in our DFT code (169 atoms): 25 s on one H100.", "single points in r²SCAN, HSE06, DD-PBE0, HISS, with the search for lower states, in our DFT code (168 atoms): 119 s on one H200.", "single points in HSE06, with the search for lower states, in our DFT code (168 atoms): 36 s on one H200."]}